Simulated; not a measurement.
{"formula": "MnRh3H4", "space_group": "Pm-3m", "property": "band gap", "method": {"name": "HSE06, without phonons or spin–orbit coupling", "program": "dft", "known_error": "In our tests HSE06 closed several narrow gaps, of up to 0.3 eV, and an optical one of 0.75 eV. A zero can also be false where the real crystal has a lower symmetry."}, "notes": ["The run keeps the crystal's symmetry, so it could miss a gap that needs orbitals or charges to order.", "The remaining notes are on the crystal's structure and ground state.", "r²SCAN can give a metal moments that are too large, or that the real one lacks, and can choose the wrong order."], "structure": {"cell": {"a": 4.013}, "sites": [["Mn", "1a", 0, 0, 0], ["Rh", "3c", 0, 0.5, 0.5], ["H", "1b", 0.5, 0.5, 0.5], ["H", "3d", 0.5, 0, 0]], "relaxed_in": "r²SCAN", "starting_structure": "a calculated one from the Alexandria database"}, "values": {"band_gap_eV": 0.0}, "ground_state": {"method": "r²SCAN", "program": "dft", "energy_above_hull_meV_per_atom": 0, "band_gap_eV": 0.0, "magnetic_order": "ferromagnetic"}, "notes_on_the_results": {"notes": ["Neither spin has a gap at the Fermi level in HSE06."]}, "run_times": {"this_property": ["HSE06 single point with band energies, 2 runs (8 atoms, 256 k-points, bands at 4 k-points, spin-polarised): 20 to 25 s each on 16 vCPUs (Intel Xeon).", "PBEsol+U single point, 2 runs (8 atoms, 54 k-points, spin-polarised): 5 s each on 4 vCPUs (Intel Xeon).", "PBEsol+U search for the lowest filling of the orbitals (8 atoms, 54 k-points, spin-polarised, light settings): 17 s on 4 vCPUs (Intel Xeon).", "Together these used 14 vCPU-minutes."]}}